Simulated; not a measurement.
{"material": "amorphous SiO₂/largely crystalline HfO₂ with an oxide layer of 75% Sr and 25% Y", "family": "dipole layers between amorphous silica and largely crystalline hafnia", "design": {"dopant": "Y", "codopant": "Sr", "share": 75}, "added_cations_1e14_per_cm2": {"Sr": 5.44, "Y": 1.81}, "method": "Learned potentials made this structure. NEP89 quenched the two films, and PET-MAD relaxed them, and then, with every mass set to 25 u, melted the middle of the stack at 5000 K, held it at 3200 K for 4.5 ps, cooled it to 1400 K in 9 ps and then to 100 K, and relaxed it. r²SCAN at 500 eV (PAW, Γ point, dipole correction) then relaxed it for up to 12 steps, towards 0.12 eV/Å. Atoms tagged 0 stayed where the potentials put them, and those tagged 2 moved as one body. The undoped stacks' and crystalline oxides' values were calculated beforehand in the DFT code, with the same PAW files. A threshold shift is the vacuum step of a blank, which is the same stack with a layer of HfO₂, less this stack's.", "check_against_measurements": "This method missed its check: for six elements, differences between mean shifts were 0.32 V off, where 0.25 was allowed and predicting no change gives 0.44. That supports a large change's direction, and not its size. The other quantities are unchecked. Measured with Sr alone, in other stacks: the most negative of five caps of unknown dose (Kirsch et al., Applied Physics Letters, 2008), whose shifts were 0.25 to 0.6 V in size (Sivasubramani et al., VLSI Symposium 2007). Measured with Y alone, in other stacks: −0.14 V for 0.1 nm of its oxide, and −0.22 V for 0.7 nm (Zheng et al., IEEE Transactions on Electron Devices, 2022).", "limits": "There is no silicon channel, gate metal or fixed charge, and the layer was put at the interface by hand. The potentials have no explicit long-range electrostatics. PET-MAD's energies favour large dipoles more than r²SCAN's do, so it probably exaggerates differences between layers. The slab's free faces can set its gap. The melt's height is fixed by an assumed volume for each oxide, which the added thickness mostly repeats.", "note": "This is one small glass. Its step scatters from glass to glass by 0.6 to 1.2 V, depending on the layer, so only the mean of many is a prediction. A state's shares are as the DFT code divides it among the atoms, and another division would give other shares.", "zero_of_the_shifts": "The blank only adds HfO₂ to HfO₂, which should shift nothing, yet its vacuum step lies 0.26 ± 0.05 V from that of the stack with no layer, for an unknown cause. So the zero of these shifts is unsure by about that much, and those from the blank were mostly more negative than the measured ones.", "threshold_shift_of_all_cells_V": {"mean": -1.021, "standard_error": 0.069, "cells": 126, "mean_from_the_stack_with_no_layer": -0.76}, "r2SCAN": {"vacuum_step_hafnia_less_silica_eV": -0.319, "slab_gap_eV": 4.358, "highest_filled_state_shares": {"Si": 0.02, "O": 0.93, "Hf": 0.01, "Y": 0.01, "Sr": 0.03}, "lowest_empty_state_shares": {"Si": 0.04, "O": 0.47, "Hf": 0.45, "Y": 0.02, "Sr": 0.03}, "threshold_shift_V": -0.642, "largest_force_left_eV_per_angstrom": 0.234, "dopants": {"Sr": {"effective_coordination_number": 4.95, "oxygen_bond_angstrom": 2.487, "share_of_its_oxygens_on_Si": 0.52, "share_of_its_oxygens_on_Hf": 0.48}, "Y": {"effective_coordination_number": 4.25, "oxygen_bond_angstrom": 2.178, "share_of_its_oxygens_on_Si": 0.71, "share_of_its_oxygens_on_Hf": 0.0}}, "Si_O_Si_bridges": 42, "oxygens_on_one_Si": 12, "O_O_bonds": 0}, "structure_from_the_learned_potentials": {"cell_angstrom": [10.5, 10.5, 29.0], "elements": "Si O Si O O Si Si O Si O O O O Si O Si O O O O Si O Si O O Si Si Si O O O O Si O O Si O O O Si O O O Si O Si O O O O O O O Si Si O O O O O O O Si Si Si O Si O O Si O O Hf Hf Hf Hf Hf O O O Hf Hf O Hf Hf O O O O O O Hf O O O O O O Hf Hf O Hf O O O O O O Hf O O O Hf O Hf O Hf Hf O O O O O Hf O Hf O O O O O Hf Hf O Hf Hf O O O O O O O O O O Y Sr O Sr Sr O O O O O Sr O Sr Y Sr", "tags": "11110010100100000000010111100001010100101010001010110011000111111111001122212222211122112112121211111212111212122212112122121212122112212111212211111111111111111", "positions_angstrom": [[6.964, 4.72, 9.011], [5.309, 0.996, 14.24], [0.618, 1.632, 11.338], [3.419, 6.84, 12.418], [0.617, 8.298, 5.685], [5.634, 7.336, 8.366], [5.565, 1.275, 12.713], [6.863, 6.361, 8.816], [2.578, 5.657, 11.722], [8.092, 10.269, 7.762], [0.619, 5.64, 5.821], [5.183, 7.978, 9.741], [3.835, 1.949, 5.195], [0.667, 4.243, 6.651], [4.625, 6.351, 7.54], [8.202, 0.136, 6.167], [4.425, 3.103, 7.437], [7.179, 9.641, 5.355], [0.771, 4.534, 8.25], [8.822, 2.155, 8.396], [4.677, 1.736, 8.275], [5.292, 2.767, 12.142], [8.435, 2.931, 7.029], [2.632, 10.032, 9.881], [5.657, 4.137, 9.769], [0.16, 4.302, 12.796], [0.639, 2.784, 16.75], [1.352, 7.004, 6.281], [7.817, 1.752, 6.044], [5.42, 7.312, 5.194], [9.778, 3.491, 6.329], [0.178, 8.994, 10.192], [3.579, 0.453, 5.838], [3.517, 4.42, 11.265], [2.006, 3.444, 6.219], [3.348, 0.696, 10.778], [9.753, 10.49, 5.687], [1.272, 7.04, 7.915], [9.836, 6.285, 9.635], [5.799, 8.831, 5.76], [4.654, 0.261, 11.709], [2.869, 7.014, 5.733], [2.171, 1.295, 11.771], [7.788, 0.97, 8.81], [6.238, 1.427, 8.599], [0.658, 9.84, 6.183], [5.792, 5.346, 12.189], [2.009, 0.063, 5.628], [8.142, 4.461, 10.107], [0.725, 9.852, 7.792], [8.089, 0.344, 10.248], [7.241, 1.217, 12.535], [3.978, 0.544, 7.416], [3.627, 3.347, 6.041], [8.823, 5.737, 10.824], [0.542, 1.102, 9.803], [5.976, 8.555, 7.353], [4.214, 4.76, 5.442], [7.401, 4.099, 7.552], [1.564, 5.133, 12.901], [8.282, 9.303, 12.345], [3.912, 1.79, 9.704], [5.113, 4.159, 11.351], [0.843, 5.964, 9.064], [8.414, 0.306, 11.884], [0.35, 3.211, 11.592], [1.037, 10.049, 9.417], [9.573, 5.422, 12.213], [4.566, 9.791, 5.277], [4.319, 6.324, 5.937], [9.89, 0.927, 12.191], [1.792, 6.032, 10.344], [6.872, 4.358, 22.274], [9.459, 2.605, 23.373], [4.208, 9.607, 23.366], [2.693, 4.372, 18.352], [9.461, 9.604, 23.37], [8.312, 0.858, 23.798], [5.462, 6.106, 21.79], [2.741, 6.107, 21.985], [1.625, 4.358, 22.277], [5.214, 6.034, 19.622], [3.936, 5.868, 17.874], [10.409, 2.736, 19.701], [9.458, 6.104, 23.372], [5.503, 4.36, 23.749], [9.335, 7.837, 20.094], [1.385, 4.371, 20.007], [0.252, 7.86, 23.739], [6.592, 7.882, 20.19], [3.385, 7.967, 16.153], [1.625, 7.858, 22.269], [4.121, 0.858, 20.085], [8.311, 4.358, 23.801], [9.166, 9.399, 18.129], [0.252, 4.353, 23.747], [9.311, 4.377, 19.802], [1.426, 9.604, 18.069], [2.796, 7.87, 18.002], [2.756, 0.826, 18.654], [4.093, 4.33, 19.903], [6.874, 7.853, 22.271], [4.125, 7.832, 19.577], [2.738, 2.61, 21.989], [6.614, 0.775, 20.06], [3.858, 2.549, 18.143], [6.603, 9.438, 18.108], [0.214, 2.6, 21.791], [5.35, 2.635, 19.645], [7.993, 6.104, 21.979], [9.739, 3.319, 17.487], [5.459, 2.616, 21.79], [6.875, 0.858, 22.271], [2.738, 9.608, 21.978], [0.088, 9.549, 19.657], [5.501, 0.859, 23.738], [7.812, 0.661, 18.215], [5.245, 9.603, 19.671], [8.312, 7.85, 23.798], [7.766, 4.618, 16.169], [7.987, 2.609, 21.984], [3.062, 7.861, 23.796], [9.401, 1.025, 19.457], [4.209, 2.609, 23.375], [1.35, 7.896, 20.116], [1.622, 0.857, 22.272], [7.99, 0.608, 16.281], [3.062, 0.856, 23.797], [1.672, 4.031, 16.484], [0.21, 9.609, 21.785], [5.502, 7.858, 23.742], [7.929, 7.813, 18.66], [7.878, 4.486, 18.098], [3.061, 4.361, 23.806], [4.21, 6.108, 23.375], [0.055, 6.172, 19.657], [5.461, 9.603, 21.783], [6.64, 6.212, 18.195], [9.512, 7.746, 15.034], [6.586, 4.369, 20.06], [0.217, 6.103, 21.792], [0.442, 1.582, 15.768], [0.252, 0.853, 23.745], [7.984, 9.605, 21.989], [1.376, 0.753, 20.183], [1.4, 6.26, 18.089], [8.188, 7.488, 13.494], [4.327, 6.238, 14.901], [10.074, 3.891, 14.194], [10.265, 5.684, 15.962], [10.211, 9.846, 15.96], [3.995, 9.873, 17.994], [1.328, 2.32, 18.219], [9.179, 6.266, 18.086], [6.048, 7.782, 13.97], [6.9, 2.578, 18.198], [5.388, 9.691, 15.763], [7.83, 6.926, 11.25], [8.597, 8.456, 9.514], [5.41, 7.46, 11.819], [8.129, 2.591, 14.958]]}, "structure_after_r2SCAN": {"cell_angstrom": [10.5, 10.5, 29.0], "elements": "Si O Si O O Si Si O Si O O O O Si O Si O O O O Si O Si O O Si Si Si O O O O Si O O Si O O O Si O O O Si O Si O O O O O O O Si Si O O O O O O O Si Si Si O Si O O Si O O Hf Hf Hf Hf Hf O O O Hf Hf O Hf Hf O O O O O O Hf O O O O O O Hf Hf O Hf O O O O O O Hf O O O Hf O Hf O Hf Hf O O O O O Hf O Hf O O O O O Hf Hf O Hf Hf O O O O O O O O O O Y Sr O Sr Sr O O O O O Sr O Sr Y Sr", "tags": "11110010100100000000010111100001010100101010001010110011000111111111001122212222211122112112121211111212111212122212112122121212122112212111212211111111111111111", "positions_angstrom": [[6.956, 4.721, 9.002], [5.329, 0.868, 14.147], [0.716, 1.648, 11.276], [3.535, 6.968, 12.168], [0.617, 8.298, 5.685], [5.634, 7.336, 8.366], [5.604, 1.205, 12.645], [6.863, 6.361, 8.816], [2.694, 5.74, 11.644], [8.092, 10.269, 7.762], [0.619, 5.64, 5.821], [5.268, 7.972, 9.769], [3.835, 1.949, 5.195], [0.667, 4.243, 6.651], [4.625, 6.351, 7.54], [8.202, 0.136, 6.167], [4.425, 3.103, 7.437], [7.179, 9.641, 5.355], [0.771, 4.534, 8.25], [8.822, 2.155, 8.396], [4.677, 1.736, 8.275], [5.348, 2.689, 12.064], [8.435, 2.931, 7.029], [2.672, 9.987, 9.826], [5.659, 4.132, 9.761], [0.345, 4.294, 12.651], [1.145, 2.597, 16.246], [1.352, 7.004, 6.281], [7.817, 1.752, 6.044], [5.42, 7.312, 5.194], [9.778, 3.491, 6.329], [0.21, 8.989, 10.198], [3.579, 0.453, 5.838], [3.561, 4.412, 11.308], [2.006, 3.444, 6.219], [3.392, 0.632, 10.738], [9.753, 10.49, 5.687], [1.272, 7.04, 7.915], [9.888, 6.259, 9.638], [5.799, 8.831, 5.76], [4.722, 0.197, 11.617], [2.869, 7.014, 5.733], [2.221, 1.205, 11.752], [7.788, 0.97, 8.81], [6.238, 1.427, 8.599], [0.658, 9.84, 6.183], [5.887, 5.252, 12.21], [2.009, 0.063, 5.628], [8.158, 4.421, 10.061], [0.725, 9.852, 7.792], [8.126, 0.33, 10.222], [7.288, 1.141, 12.497], [3.978, 0.544, 7.416], [3.627, 3.347, 6.041], [8.867, 5.666, 10.781], [0.603, 1.09, 9.76], [5.976, 8.555, 7.353], [4.214, 4.76, 5.442], [7.401, 4.099, 7.552], [1.603, 5.313, 12.794], [8.507, 9.297, 12.256], [3.901, 1.781, 9.692], [5.148, 4.118, 11.358], [0.885, 5.952, 9.051], [8.503, 0.307, 11.83], [0.57, 3.257, 11.419], [1.073, 10.026, 9.404], [9.607, 5.298, 12.166], [4.566, 9.791, 5.277], [4.319, 6.324, 5.937], [9.916, 1.072, 12.136], [1.902, 6.017, 10.252], [7.43, 4.079, 21.796], [10.018, 2.326, 22.894], [4.767, 9.328, 22.887], [3.218, 4.067, 17.939], [10.02, 9.325, 22.892], [8.871, 0.579, 23.32], [6.021, 5.826, 21.311], [3.299, 5.828, 21.507], [2.184, 4.079, 21.798], [5.757, 5.758, 19.178], [4.476, 5.557, 17.504], [10.932, 2.455, 19.265], [10.017, 5.824, 22.894], [6.061, 4.081, 23.271], [9.882, 7.543, 19.583], [1.924, 4.08, 19.573], [0.811, 7.581, 23.26], [7.168, 7.609, 19.705], [3.961, 7.582, 15.824], [2.184, 7.579, 21.791], [4.654, 0.606, 19.595], [8.869, 4.079, 23.322], [9.695, 9.147, 17.672], [0.81, 4.074, 23.268], [9.851, 4.095, 19.318], [1.938, 9.344, 17.59], [3.324, 7.606, 17.625], [3.263, 0.58, 18.175], [4.651, 4.024, 19.484], [7.433, 7.574, 21.792], [4.685, 7.552, 19.167], [3.297, 2.331, 21.51], [7.158, 0.487, 19.597], [4.375, 2.282, 17.672], [7.113, 9.173, 17.618], [0.772, 2.321, 21.312], [5.883, 2.344, 19.166], [8.551, 5.824, 21.5], [10.192, 3.118, 16.885], [6.018, 2.337, 21.311], [7.434, 0.578, 21.792], [3.296, 9.329, 21.499], [0.625, 9.273, 19.182], [6.06, 0.58, 23.259], [8.35, 0.376, 17.743], [5.786, 9.333, 19.214], [8.871, 7.571, 23.32], [7.752, 4.325, 15.746], [8.546, 2.33, 21.506], [3.62, 7.582, 23.318], [9.931, 0.761, 18.992], [4.767, 2.33, 22.897], [1.898, 7.636, 19.641], [2.181, 0.578, 21.793], [8.589, 0.366, 15.825], [3.62, 0.577, 23.318], [2.24, 3.803, 16.063], [0.769, 9.33, 21.307], [6.061, 7.579, 23.263], [8.474, 7.553, 18.146], [8.364, 4.231, 17.604], [3.62, 4.082, 23.328], [4.769, 5.829, 22.896], [0.558, 5.875, 19.188], [6.02, 9.324, 21.304], [7.111, 6.016, 17.66], [10.046, 7.579, 14.772], [7.16, 4.13, 19.517], [0.776, 5.824, 21.314], [1.098, 1.373, 15.286], [0.811, 0.574, 23.266], [8.543, 9.326, 21.51], [1.916, 0.487, 19.702], [1.935, 5.977, 17.681], [8.608, 7.438, 13.335], [5.696, 5.703, 15.307], [10.433, 3.757, 14.058], [11.183, 5.665, 15.522], [10.804, 9.692, 15.512], [4.476, 9.574, 17.594], [1.794, 2.089, 17.75], [9.684, 5.958, 17.565], [6.542, 7.61, 13.921], [7.432, 2.278, 17.738], [5.683, 9.409, 15.413], [7.911, 6.875, 11.209], [8.623, 8.439, 9.499], [5.579, 7.384, 11.877], [8.526, 2.383, 14.618]]}, "run_times": ["melt and quench of 2 cells with the learned potential PET-MAD, 64 runs (161 atoms): 2,506 to 7,075 s each on 4 vCPUs (AMD EPYC, Intel Xeon).", "r²SCAN relaxation, 128 runs (161 atoms): 135 to 1,122 s each on 16 vCPUs (AMD EPYC, Intel Xeon).", "HSE06 single point, 4 runs (161 atoms): 545 to 1,214 s each on 16 vCPUs (AMD EPYC, Intel Xeon)."]}